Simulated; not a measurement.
{"formula": "CsKHfSe3", "space_group": "C2/c", "property": "relaxed structure and formation energy", "method": {"name": "r²SCAN+rVV10", "program": "dft"}, "notes": ["A learned potential took the relaxation's first steps, and DFT finished it. No distortion of lower symmetry was looked for, except any that an order of spins or orbitals brings, so the crystal may be unstable against one.", "The values with spin–orbit coupling rest on a further run, with no atom moved. All the others leave it out.", "The hull is built from a list of measured and predicted phases of these elements, in the same method. Most of those were relaxed by a learned potential and then loosely by DFT, which in a few left the potential's cell as it was.", "In our tests the cohesive energies of 22 transition metals missed by 0.4 eV per atom on average, and a compound carries its elements' errors in proportion.", "A label such as Se1 counts that element's sites, in the structure's order.", "The formation energy is relative to bcc Cs, bcc K, hcp Hf and trigonal Se.", "Our list of phases has no other structure of this formula, so none was compared.", "The gap in r²SCAN+rVV10 is typically 20 to 30% too narrow, by our tests."], "values": {"formation_energy_eV_per_atom": -1.572, "energy_above_hull_meV_per_atom": 24, "cohesive_energy_eV_per_atom": 4.32, "band_gap_eV": 2.11, "gap_is_direct": false, "least_direct_gap_eV": 2.26, "density_g_per_cm3": 4.77, "volume_Å3_per_atom": 34.05, "magnetic_order": "none", "formation_energy_with_spin_orbit_eV_per_atom": -1.571, "band_gap_with_spin_orbit_eV": 2.1, "least_direct_gap_with_spin_orbit_eV": 2.25, "dimensions_of_bonding": 3, "is_polar": false, "nearest_neighbours_Å": {"Hf–Se": 2.48, "K–Se": 3.12, "Cs–Se": 3.64}, "neighbours": {"Cs": "8 Se at 3.64 to 3.94 Å [distorted CsSe₈ cube]", "K": "5 Se (1 at 3.12, 2 at 3.17 and 2 at 3.21 Å) [distorted KSe₅ trigonal bipyramid]", "Hf": "5 Se (1 at 2.48, 2 at 2.58 and 2 at 2.70 Å) [HfSe₅ trigonal bipyramid]", "Se1": "1 Hf at 2.48 Å, 1 K at 3.12 Å and 4 Cs (2 at 3.64 and 2 at 3.86 Å)", "Se2": "2 Hf at 2.58 and 2.70 Å (94° apart), 2 K at 3.17 and 3.21 Å and 2 Cs at 3.91 and 3.94 Å"}, "shortest_distances_of_other_pairs_Å": {"Hf–Hf": 3.85}, "lowest_mixture_of_other_formulas": [{"formula": "Cs2HfSe3", "space_group": "Cmcm", "share_of_atoms": 0.5, "formation_energy_eV_per_atom": -1.623, "structure_is_by_analogy": true}, {"formula": "K2HfSe3", "space_group": "C2/m", "share_of_atoms": 0.5, "formation_energy_eV_per_atom": -1.57, "structure_is_from": "OQMD"}], "energy_above_that_mixture_meV_per_atom": 24}, "structure": {"cell": {"a": 7.632, "b": 15.467, "c": 7.136, "beta": 104.04}, "sites": [["Cs", "4e", 0, 0.2541, 0.25], ["K", "4e", 0, 0.5911, 0.25], ["Hf", "4e", 0, 0.9532, 0.25], ["Se", "4e", 0, 0.7927, 0.25], ["Se", "8f", 0.2215, 0.0435, 0.5063]], "relaxed_in": "r²SCAN+rVV10", "before_relaxation": {"source": "a calculated one from the Alexandria database", "space_group": "C2/c", "cell": {"a": 7.914, "b": 15.573, "c": 7.243, "beta": 101.6}, "sites": [["Cs", "4e", 0, 0.2482, 0.25], ["K", "4e", 0, 0.5866, 0.25], ["Hf", "4e", 0, 0.9522, 0.25], ["Se", "4e", 0, 0.792, 0.25], ["Se", "8f", 0.2154, 0.0387, 0.5015]]}}, "notes_on_the_results": {"notes": ["Through its 5 Se, Hf shares edges with 2 Hf. That count leaves out Cs and K.", "No moments survive from a start with parallel spins.", "The band gap is indirect, from Γ to a point near k = (0.24, 1, 0.29). The least direct gap lies at the zone-boundary point k = (0, 1, 0). Here k is in the reciprocal axes of the conventional cell."], "on_the_method": {"known_error": "On compounds with a large volume per atom in our tests, it missed measured formation enthalpies by 0.06 eV per atom and volumes by 1.7% on average. Its competing phases and elements may have used any of our builds. Put on one zero, their energies agreed within 0.13 meV per atom in nine of ten, but about one magnetic run in fifty ended in another state."}}, "run_times": {"relaxation_and_ground_state": ["The learned potential PET-MAD, first guess at the structure, which DFT may not use (12 atoms): 9 s on 4 vCPUs (AMD EPYC).", "r²SCAN+rVV10 single point, 2 runs (12 atoms): 11 s (20 k-points) and 32 s (24 k-points, spin-polarised) on 4 vCPUs (Intel Xeon).", "r²SCAN+rVV10 single point (12 atoms, 96 k-points): 9 s on 16 vCPUs (Intel Xeon).", "r²SCAN+rVV10 relaxation (12 atoms, 24 k-points, 7 steps): 10 s on 16 vCPUs (Intel Xeon).", "r²SCAN+rVV10 single point with band energies, 2 runs (12 atoms, 24 k-points): 14 s (bands at 81 k-points) and 15 s (bands at 40 k-points) on 16 vCPUs (Intel Xeon).", "r²SCAN+rVV10 single point with band energies (12 atoms, 24 k-points, bands at 15 k-points): 25 s on 4 vCPUs (Intel Xeon).", "r²SCAN+rVV10+SOC single point with band energies (12 atoms, 20 k-points, bands at 13 k-points): 20 s on 16 vCPUs (Intel Xeon).", "Together these used 23 vCPU-minutes."]}}